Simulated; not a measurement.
{"formula": "CaMg2SnCl8", "space_group": "P2/m", "property": "relaxed structure and formation energy", "method": {"name": "r²SCAN+rVV10", "program": "dft"}, "notes": ["A learned potential took the relaxation's first steps, and DFT finished it. No distortion of lower symmetry was looked for, except any that an order of spins or orbitals brings, so the crystal may be unstable against one.", "The values with spin–orbit coupling rest on a further run, with no atom moved. All the others leave it out.", "The hull is built from a list of measured and predicted phases of these elements, in the same method. Most of those were relaxed by a learned potential and then loosely by DFT, which in a few left the potential's cell as it was.", "A label such as Cl1 counts that element's sites, in the structure's order.", "The formation energy is relative to fcc Ca, hcp Mg, grey Sn and Cl₂ molecules.", "Our list of phases has no other structure of this formula, so none was compared.", "The gap of a halide in r²SCAN+rVV10 is typically 25 to 35% too narrow, by our tests."], "structure": {"cell": {"a": 6.029, "b": 7.796, "c": 6.343, "beta": 90.34}, "sites": [["Ca", "1a", 0, 0, 0], ["Mg", "2l", 0.5, 0.2468, 0.5], ["Sn", "1b", 0, 0.5, 0], ["Cl", "2m", 0.2741, 0, 0.6515], ["Cl", "2n", 0.2786, 0.5, 0.6413], ["Cl", "4o", 0.2624, 0.2411, 0.1768]], "relaxed_in": "r²SCAN+rVV10", "before_relaxation": {"source": "a calculated one from the Alexandria database", "space_group": "P2/m", "cell": {"a": 6.194, "b": 7.934, "c": 6.412, "beta": 90.34}, "sites": [["Ca", "1a", 0, 0, 0], ["Mg", "2l", 0.5, 0.2468, 0.5], ["Sn", "1b", 0, 0.5, 0], ["Cl", "2m", 0.2896, 0, 0.6626], ["Cl", "2n", 0.2945, 0.5, 0.6541], ["Cl", "4o", 0.2447, 0.2413, 0.1893]]}}, "values": {"formation_energy_eV_per_atom": -2.066, "energy_above_hull_meV_per_atom": 55, "cohesive_energy_eV_per_atom": 3.72, "band_gap_eV": 3.78, "gap_is_direct": false, "least_direct_gap_eV": 3.88, "density_g_per_cm3": 2.73, "volume_Å3_per_atom": 24.84, "magnetic_order": "none", "formation_energy_with_spin_orbit_eV_per_atom": -2.063, "band_gap_with_spin_orbit_eV": 3.68, "least_direct_gap_with_spin_orbit_eV": 3.74, "dimensions_of_bonding": 3, "is_polar": false, "nearest_neighbours_Å": {"Mg–Cl": 2.49, "Ca–Cl": 2.7, "Sn–Cl": 2.8}, "neighbours": {"Ca": "6 Cl (4 at 2.70 and 2 at 2.77 Å) [CaCl₆ octahedron]", "Mg": "6 Cl (2 at 2.49 and 4 at 2.55 Å) [MgCl₆ octahedron, angles 78 to 100°]", "Sn": "6 Cl (4 at 2.80 and 2 at 2.84 Å) [SnCl₆ octahedron]", "Cl1": "2 Mg at 2.55 Å and 1 Ca at 2.77 Å", "Cl2": "2 Mg at 2.55 Å (102° apart) and 1 Sn at 2.84 Å", "Cl3": "1 Mg at 2.49 Å, 1 Ca at 2.70 Å and 1 Sn at 2.80 Å"}, "shortest_distances_of_other_pairs_Å": {"Mg–Mg": 3.85, "Ca–Sn": 3.9}, "lowest_mixture_of_other_formulas": [{"formula": "MgCl2", "space_group": "R-3m", "share_of_atoms": 0.5, "formation_energy_eV_per_atom": -2.229, "structure_is_from": "the Materials Project"}, {"formula": "SnCl2", "space_group": "Pnma", "share_of_atoms": 0.25, "formation_energy_eV_per_atom": -1.218, "structure_is_from": "the Materials Project"}, {"formula": "CaCl2", "space_group": "Pbca", "share_of_atoms": 0.25, "formation_energy_eV_per_atom": -2.808, "structure_is_by_analogy": true}], "energy_above_that_mixture_meV_per_atom": 55}, "notes_on_the_results": {"notes": ["Through its 6 Cl, Ca shares edges with 2 Sn, and corners with 8 Mg. Through its 6 Cl, Mg shares edges with 2 Mg, and corners with 4 Ca and 4 Sn. Through its 6 Cl, Sn shares edges with 2 Ca, and corners with 8 Mg.", "The CaCl₂ in the mixture lies 10 meV per atom below a measured form, which is in space group Pnnm (COD 1011280).", "No moments survive from a start with parallel spins.", "The band gap is indirect, from the zone-boundary point k = (0.5, 0.5, 0) to the zone-boundary point k = (0.5, 0, −0.5). The least direct gap lies at the zone-boundary point k = (0.5, 0.5, 0). Here k is in the reciprocal axes of the conventional cell."], "on_the_method": {"known_error": "On compounds with a large volume per atom in our tests, it missed measured formation enthalpies by 0.06 eV per atom and volumes by 1.7% on average. Its competing phases and elements may have used any of our builds. Put on one zero, their energies agreed within 0.13 meV per atom in nine of ten, but about one magnetic run in fifty ended in another state."}}, "run_times": {"relaxation_and_ground_state": ["The learned potential PET-MAD, first guess at the structure, which DFT may not use (12 atoms): 10 s on 4 vCPUs (AMD EPYC).", "r²SCAN+rVV10 single point, 2 runs (12 atoms): 9 s (24 k-points) and 22 s (36 k-points, spin-polarised) on 4 vCPUs (Intel Xeon).", "r²SCAN+rVV10 single point (12 atoms, 120 k-points): 10 s on 16 vCPUs (Intel Xeon).", "r²SCAN+rVV10 relaxation (12 atoms, 36 k-points, 5 steps): 15 s on 16 vCPUs (Intel Xeon).", "r²SCAN+rVV10 single point with band energies, 2 runs (12 atoms, 36 k-points): 7 s (bands at 32 k-points) and 10 s (bands at 99 k-points) on 16 vCPUs (Intel Xeon).", "r²SCAN+rVV10 single point with band energies (12 atoms, 36 k-points, bands at 10 k-points): 15 s on 4 vCPUs (Intel Xeon).", "r²SCAN+rVV10+SOC single point with band energies (12 atoms, 24 k-points, bands at 13 k-points): 10 s on 16 vCPUs (Intel Xeon).", "Together these used 18 vCPU-minutes."]}}